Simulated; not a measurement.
{"formula": "AuInS2", "space_group": "I-42m", "property": "band gap under pressure", "method": {"name": "r²SCAN+rVV10, from cells of slightly less and more volume with the shape and atoms relaxed, at 0 K", "program": "dft", "known_error": "In our tests of r²SCAN on nine mostly stiff crystals without moments, the gap's dE/d ln V was on average 1.0 eV from the measured one and its dE/dP 7 meV per GPa, though a soft crystal's error per GPa can be many times that."}, "notes": ["The slopes leave out spin–orbit coupling, which can change them.", "The remaining notes are on the crystal's structure and ground state.", "The gap in r²SCAN+rVV10 is typically 20 to 30% too narrow, by our tests.", "With spin–orbit coupling a gap in r²SCAN+rVV10 is usually too narrow, so it needn't be nearer the real one than the gap without."], "caution": "Some of these results are doubtful; see the notes after them.", "structure": {"cell": {"a": 5.583, "c": 12.923}, "sites": [["Au", "4e", 0, 0, 0.1105], ["In", "4d", 0, 0.5, 0.25], ["S", "8i", 0.2092, 0.2092, 0.3701]], "relaxed_in": "r²SCAN+rVV10", "starting_structure": "a calculated one from the Open Quantum Materials Database"}, "values": {"gap_slope_with_pressure_meV_per_GPa": 11.9, "gap_slope_with_log_volume_eV": -0.33, "least_direct_gap_slope_with_log_volume_eV": null, "hydrostatic_bulk_modulus_GPa": 27.6}, "ground_state": {"method": "r²SCAN+rVV10", "program": "dft", "energy_above_hull_meV_per_atom": 60, "band_gap_eV": 2.24, "band_gap_with_spin_orbit_eV": 2.09, "magnetic_order": "none"}, "notes_on_the_results": {"notes": ["With 2% less and more volume (steps of 0.02 in ln V), and the shape and atoms relaxed, the pressure changes by +0.58 and −0.53 GPa, which is a bulk modulus of 27.6 GPa. Each 1% of volume changes a by 0.27% and c by 0.46%.", "The r²SCAN+rVV10 gap changes by +7 meV when squeezed and by −6 meV when stretched, so dE/d ln V is −0.33 eV and dE/dP is 11.9 meV per GPa.", "The least direct gap changes by +27 meV when squeezed and by −60 meV when stretched. Those make no single slope. The squeezed side alone gives a dE/d ln V of −1.35 eV and the stretched side −3.02, and neither counts as a result.", "A slope of under 1 eV in the volume is within the method's error, so even its sign is unsure.", "The remaining notes are on the crystal's structure and ground state.", "The crystal lies 60 meV per atom above another structure of this formula, one from OQMD in space group R-3m."]}, "run_times": {"this_property": ["r²SCAN+rVV10 relaxation in a fixed cell, 5 runs (8 atoms, 200 k-points): from 6 s to 12 s (both of those: 4 steps) on 16 vCPUs, summing to 44 s.", "r²SCAN+rVV10 single point with band energies, 3 runs (8 atoms, 75 k-points): from 7 s (bands at 41 k-points) to 7 s (bands at 37 k-points) on 4 vCPUs (AMD EPYC), summing to 21 s.", "Together these used 13 vCPU-minutes."]}}